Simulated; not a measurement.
{"material": "amorphous SiO₂/largely crystalline HfO₂ with an oxide layer of 75% Ta and 25% Ca", "family": "dipole layers between amorphous silica and largely crystalline hafnia", "design": {"dopant": "Ca", "codopant": "Ta", "share": 75}, "added_cations_1e14_per_cm2": {"Ca": 1.81, "Ta": 5.44}, "method": "Learned potentials made this structure. NEP89 quenched the two films, and PET-MAD relaxed them, and then, with every mass set to 25 u, melted the middle of the stack at 5000 K, held it at 3200 K for 4.5 ps, cooled it to 1400 K in 9 ps and then to 100 K, and relaxed it. r²SCAN at 500 eV (PAW, Γ point, dipole correction) then relaxed it for up to 12 steps, towards 0.12 eV/Å. Atoms tagged 0 stayed where the potentials put them, and those tagged 2 moved as one body. The undoped stacks' and crystalline oxides' values were calculated beforehand in the DFT code, with the same PAW files. A threshold shift is the vacuum step of a blank, which is the same stack with a layer of HfO₂, less this stack's.", "check_against_measurements": "This method missed its check: for six elements, differences between mean shifts were 0.32 V off, where 0.25 was allowed and predicting no change gives 0.44. That supports a large change's direction, and not its size. The other quantities are unchecked. No measured shift was compared for Ca.", "limits": "There is no silicon channel, gate metal or fixed charge, and the layer was put at the interface by hand. The potentials have no explicit long-range electrostatics. PET-MAD's energies favour large dipoles more than r²SCAN's do, so it probably exaggerates differences between layers. The slab's free faces can set its gap. The melt's height is fixed by an assumed volume for each oxide, which the added thickness mostly repeats.", "note": "This is one small glass. Its step scatters from glass to glass by 0.6 to 1.2 V, depending on the layer, so only the mean of many is a prediction. A state's shares are as the DFT code divides it among the atoms, and another division would give other shares.", "zero_of_the_shifts": "The blank only adds HfO₂ to HfO₂, which should shift nothing, yet its vacuum step lies 0.26 ± 0.05 V from that of the stack with no layer, for an unknown cause. So the zero of these shifts is unsure by about that much, and those from the blank were mostly more negative than the measured ones.", "threshold_shift_of_all_cells_V": {"mean": -0.268, "standard_error": 0.07, "cells": 128, "mean_from_the_stack_with_no_layer": -0.003}, "r2SCAN": {"vacuum_step_hafnia_less_silica_eV": -2.721, "slab_gap_eV": 1.354, "highest_filled_state_shares": {"Si": 0.06, "O": 0.94, "Hf": 0.0, "Ta": 0.0, "Ca": 0.0}, "lowest_empty_state_shares": {"Si": 0.0, "O": 0.36, "Hf": 0.08, "Ta": 0.55, "Ca": 0.0}, "threshold_shift_V": 1.473, "largest_force_left_eV_per_angstrom": 0.09, "dopants": {"Ca": {"effective_coordination_number": 5.32, "oxygen_bond_angstrom": 2.367, "share_of_its_oxygens_on_Si": 0.25, "share_of_its_oxygens_on_Hf": 0.5}, "Ta": {"effective_coordination_number": 4.9, "oxygen_bond_angstrom": 1.932, "share_of_its_oxygens_on_Si": 0.2, "share_of_its_oxygens_on_Hf": 0.6}}, "Si_O_Si_bridges": 45, "oxygens_on_one_Si": 6, "O_O_bonds": 0}, "structure_from_the_learned_potentials": {"cell_angstrom": [10.5, 10.5, 29.0], "elements": "Si O O O O O O Si O Si O O Si O Si Si O O O O O O O Si O Si Si Si O Si O O Si O Si O O O Si Si O O O O O O Si Si O O O O O O Si Si O O O O O Si Si O O O O Si O Si O Si Hf O O Hf O O Hf Hf Hf O O Hf O O Hf O O O O O O Hf Hf O O Hf O O O O O O O O Hf O O Hf O O Hf Hf O O Hf O O O O O O Hf O Hf O O O Hf O O O Hf Hf Hf Hf O O O O O Hf Hf O Ta Ta Ca O Ta Ta O O O Ta O O O O O Ta O O O Ca O O O O", "tags": "1110101010101110100110010101011000111110100101100001110011010011010000012111122211122211212122121112111211122212212212112221211112122121212122221111111111111111111111111", "positions_angstrom": [[3.442, 5.253, 14.36], [3.941, 8.695, 9.599], [9.792, 3.971, 20.404], [4.388, 4.452, 5.912], [2.674, 7.723, 11.688], [7.135, 4.186, 5.845], [1.773, 2.232, 11.628], [8.097, 5.47, 6.22], [7.082, 2.203, 11.907], [2.338, 1.19, 5.656], [6.242, 1.243, 9.664], [5.652, 2.505, 7.289], [4.188, 7.191, 8.887], [7.693, 8.455, 11.275], [8.176, 3.168, 11.193], [0.326, 8.301, 8.281], [6.305, 5.391, 17.495], [5.387, 7.601, 7.89], [7.51, 8.94, 6.823], [5.957, 10.251, 11.841], [10.011, 6.198, 16.384], [2.685, 3.723, 7.624], [7.8, 0.941, 7.414], [0.577, 2.976, 10.781], [9.202, 10.196, 5.268], [5.934, 1.235, 11.25], [0.176, 9.542, 5.599], [9.834, 5.37, 12.079], [9.549, 5.746, 5.52], [3.027, 1.368, 11.022], [7.523, 6.312, 9.906], [5.148, 8.707, 5.628], [6.307, 1.23, 8.061], [0.181, 9.492, 7.213], [2.611, 8.871, 10.455], [4.406, 4.28, 15.286], [9.379, 8.146, 9.117], [4.537, 6.321, 10.306], [7.374, 5.04, 8.924], [5.132, 10.328, 5.884], [3.723, 6.736, 14.915], [1.743, 5.409, 5.684], [5.978, 4.854, 8.126], [0.473, 4.531, 11.266], [0.517, 6.892, 7.491], [3.28, 1.734, 9.46], [4.081, 6.78, 11.782], [0.481, 6.482, 5.917], [0.49, 7.967, 5.131], [2.345, 2.781, 5.199], [3.814, 0.568, 5.339], [2.975, 6.55, 8.159], [1.307, 8.7, 9.519], [9.591, 2.348, 11.094], [2.765, 4.144, 6.054], [6.256, 7.944, 6.559], [7.672, 3.668, 9.744], [5.289, 7.71, 12.389], [8.501, 5.274, 7.796], [4.453, 1.766, 11.681], [6.557, 0.323, 5.221], [7.849, 10.387, 6.152], [6.483, 8.804, 12.296], [9.695, 6.841, 11.371], [1.267, 0.123, 5.027], [0.923, 2.742, 9.229], [5.297, 0.058, 7.51], [2.272, 2.344, 8.37], [1.971, 1.234, 7.24], [5.749, 4.013, 6.735], [7.004, 6.656, 5.94], [8.57, 7.474, 10.328], [10.031, 2.223, 23.538], [4.174, 9.102, 16.371], [3.024, 3.494, 17.791], [10.162, 5.822, 19.973], [6.206, 9.432, 18.789], [3.633, 3.971, 23.965], [2.191, 7.47, 22.443], [4.782, 5.72, 23.531], [2.913, 2.198, 19.508], [2.156, 7.462, 20.387], [9.581, 8.84, 15.108], [10.029, 5.722, 23.547], [6.031, 5.721, 21.946], [6.073, 0.47, 23.912], [9.842, 2.054, 19.988], [2.476, 3.948, 20.398], [8.881, 7.473, 23.973], [8.64, 0.723, 14.96], [8.885, 0.479, 23.973], [0.695, 10.1, 17.62], [8.882, 3.97, 23.968], [4.78, 9.217, 23.537], [0.005, 8.279, 16.851], [0.781, 9.215, 21.961], [4.762, 1.283, 19.488], [6.532, 2.224, 19.641], [10.317, 10.328, 12.675], [0.824, 3.973, 23.911], [7.436, 0.537, 20.381], [0.209, 3.088, 16.369], [4.803, 4.439, 19.291], [3.309, 9.219, 22.149], [7.319, 7.587, 20.322], [3.641, 6.042, 17.462], [1.279, 1.377, 16.94], [8.56, 2.223, 22.149], [0.825, 0.472, 23.911], [7.446, 7.472, 22.44], [9.961, 10.459, 19.944], [3.633, 7.47, 23.964], [10.032, 9.221, 23.548], [4.838, 0.021, 17.63], [8.559, 9.224, 22.162], [3.305, 5.72, 22.148], [8.361, 9.276, 19.459], [0.788, 2.221, 21.956], [2.147, 0.49, 20.372], [8.453, 5.829, 18.658], [0.779, 5.725, 21.959], [3.312, 2.219, 22.154], [6.074, 3.977, 23.912], [4.968, 8.792, 20.165], [3.634, 0.468, 23.968], [2.951, 5.722, 19.427], [7.15, 3.991, 20.362], [10.205, 5.797, 13.592], [3.134, 1.1, 17.44], [7.447, 0.473, 22.445], [10.047, 7.968, 19.353], [8.558, 5.723, 22.158], [6.073, 7.467, 23.907], [6.437, 5.719, 19.639], [7.444, 3.973, 22.439], [1.304, 9.236, 19.581], [4.78, 2.22, 23.544], [8.611, 9.151, 17.449], [6.034, 2.227, 21.961], [5.8, 2.636, 17.506], [0.823, 7.472, 23.921], [6.034, 9.216, 21.954], [2.195, 3.97, 22.439], [2.196, 0.469, 22.44], [8.335, 2.161, 18.622], [8.079, 5.864, 16.749], [7.757, 9.338, 15.533], [0.403, 8.183, 13.296], [6.517, 0.083, 16.357], [3.046, 7.662, 16.423], [4.641, 4.173, 17.224], [1.108, 0.81, 15.002], [7.406, 7.397, 15.935], [0.924, 2.143, 18.81], [10.16, 1.115, 13.911], [8.45, 4.52, 12.058], [1.767, 7.874, 17.877], [1.902, 4.782, 14.758], [8.381, 4.36, 15.667], [10.184, 3.083, 13.794], [0.035, 4.458, 15.12], [3.568, 9.406, 18.984], [1.074, 5.49, 18.797], [7.056, 9.028, 13.812], [7.775, 2.212, 16.431], [1.496, 8.075, 15.387], [4.743, 6.903, 19.828], [3.743, 5.478, 12.76], [2.623, 10.312, 11.205]]}, "structure_after_r2SCAN": {"cell_angstrom": [10.5, 10.5, 29.0], "elements": "Si O O O O O O Si O Si O O Si O Si Si O O O O O O O Si O Si Si Si O Si O O Si O Si O O O Si Si O O O O O O Si Si O O O O O O Si Si O O O O O Si Si O O O O Si O Si O Si Hf O O Hf O O Hf Hf Hf O O Hf O O Hf O O O O O O Hf Hf O O Hf O O O O O O O O Hf O O Hf O O Hf Hf O O Hf O O O O O O Hf O Hf O O O Hf O O O Hf Hf Hf Hf O O O O O Hf Hf O Ta Ta Ca O Ta Ta O O O Ta O O O O O Ta O O O Ca O O O O", "tags": "1110101010101110100110010101011000111110100101100001110011010011010000012111122211122211212122121112111211122212212212112221211112122121212122221111111111111111111111111", "positions_angstrom": [[3.851, 5.347, 14.194], [3.95, 8.763, 9.5], [10.38, 4.148, 20.126], [4.388, 4.452, 5.912], [2.804, 7.769, 11.627], [7.135, 4.186, 5.845], [1.715, 2.192, 11.644], [8.097, 5.47, 6.22], [7.052, 2.335, 11.925], [2.338, 1.19, 5.656], [6.242, 1.312, 9.669], [5.652, 2.505, 7.289], [4.151, 7.221, 8.819], [7.725, 8.594, 11.113], [8.2, 3.252, 11.253], [0.326, 8.301, 8.281], [6.842, 5.612, 17.257], [5.387, 7.601, 7.89], [7.51, 8.94, 6.823], [6.006, 10.371, 11.87], [10.519, 6.398, 16.171], [2.685, 3.723, 7.624], [7.8, 0.941, 7.414], [0.561, 2.987, 10.732], [9.202, 10.196, 5.268], [5.936, 1.341, 11.254], [0.176, 9.542, 5.599], [9.938, 5.436, 11.99], [9.549, 5.746, 5.52], [3.047, 1.393, 11.019], [7.514, 6.345, 9.896], [5.148, 8.707, 5.628], [6.307, 1.23, 8.061], [0.181, 9.492, 7.213], [2.65, 8.91, 10.377], [4.901, 4.404, 15.04], [9.365, 8.166, 9.049], [4.665, 6.414, 10.213], [7.373, 5.067, 8.922], [5.132, 10.328, 5.884], [4.192, 6.842, 14.683], [1.743, 5.409, 5.684], [5.978, 4.854, 8.126], [0.473, 4.568, 11.068], [0.517, 6.892, 7.491], [3.29, 1.806, 9.481], [4.251, 6.872, 11.675], [0.481, 6.482, 5.917], [0.49, 7.967, 5.131], [2.345, 2.781, 5.199], [3.814, 0.568, 5.339], [2.903, 6.598, 8.195], [1.278, 8.733, 9.551], [9.605, 2.356, 11.206], [2.765, 4.144, 6.054], [6.256, 7.944, 6.559], [7.749, 3.733, 9.788], [5.423, 7.821, 12.323], [8.501, 5.274, 7.796], [4.442, 1.842, 11.705], [6.557, 0.323, 5.221], [7.849, 10.387, 6.152], [6.598, 8.923, 12.212], [9.689, 6.888, 11.305], [1.267, 0.123, 5.027], [0.888, 2.66, 9.209], [5.297, 0.058, 7.51], [2.272, 2.344, 8.37], [1.971, 1.234, 7.24], [5.749, 4.013, 6.735], [7.004, 6.656, 5.94], [8.567, 7.516, 10.261], [10.632, 2.393, 23.236], [4.741, 9.288, 16.026], [3.622, 3.702, 17.531], [10.745, 5.997, 19.678], [6.771, 9.604, 18.459], [4.234, 4.142, 23.662], [2.792, 7.641, 22.14], [5.383, 5.89, 23.228], [3.491, 2.366, 19.168], [2.712, 7.629, 20.089], [10.06, 8.928, 14.831], [10.63, 5.893, 23.244], [6.632, 5.891, 21.644], [6.674, 0.64, 23.61], [10.486, 2.238, 19.671], [3.064, 4.1, 20.1], [9.482, 7.644, 23.671], [9.181, 0.84, 14.569], [9.486, 0.649, 23.67], [1.281, 10.276, 17.322], [9.483, 4.141, 23.666], [5.381, 9.388, 23.234], [0.544, 8.452, 16.574], [1.382, 9.386, 21.659], [5.346, 1.453, 19.148], [7.126, 2.396, 19.334], [10.706, 10.302, 12.388], [1.425, 4.144, 23.609], [7.984, 0.685, 20.087], [0.59, 3.135, 16.144], [5.373, 4.645, 19.033], [3.91, 9.389, 21.846], [7.905, 7.784, 20.031], [4.219, 6.242, 17.2], [1.833, 1.508, 16.564], [9.161, 2.394, 21.847], [1.426, 0.643, 23.609], [8.047, 7.643, 22.137], [10.537, 10.645, 19.662], [4.234, 7.641, 23.661], [10.633, 9.392, 23.246], [5.405, 0.198, 17.279], [9.16, 9.395, 21.86], [3.906, 5.891, 21.845], [8.933, 9.472, 19.145], [1.389, 2.392, 21.653], [2.737, 0.659, 20.071], [9.004, 6.008, 18.424], [1.38, 5.896, 21.657], [3.913, 2.39, 21.852], [6.675, 4.148, 23.609], [5.549, 9.003, 19.85], [4.235, 0.639, 23.665], [3.535, 5.891, 19.126], [7.728, 4.158, 20.067], [10.557, 5.89, 13.414], [3.71, 1.299, 17.066], [8.048, 0.644, 22.142], [10.612, 8.159, 19.015], [9.159, 5.894, 21.856], [6.674, 7.637, 23.605], [7.006, 5.905, 19.384], [8.045, 4.144, 22.137], [1.885, 9.413, 19.276], [5.381, 2.391, 23.241], [9.191, 9.423, 17.156], [6.635, 2.397, 21.658], [6.434, 2.868, 17.237], [1.424, 7.643, 23.618], [6.635, 9.387, 21.652], [2.796, 4.141, 22.136], [2.797, 0.64, 22.138], [8.938, 2.312, 18.363], [8.613, 6.072, 16.52], [8.278, 9.515, 15.242], [0.81, 8.198, 13.062], [7.091, 0.321, 16.081], [3.59, 7.862, 16.144], [5.241, 4.368, 16.955], [1.579, 0.959, 14.619], [7.908, 7.618, 15.765], [1.528, 2.292, 18.461], [10.668, 1.229, 13.457], [8.556, 4.576, 12.134], [2.317, 8.035, 17.596], [2.336, 4.9, 14.649], [8.877, 4.549, 15.454], [10.614, 3.264, 13.593], [0.46, 4.556, 14.915], [4.133, 9.576, 18.661], [1.648, 5.65, 18.509], [7.354, 9.125, 13.652], [8.435, 2.352, 16.143], [2.026, 8.266, 15.122], [5.317, 7.111, 19.572], [4.0, 5.519, 12.588], [2.705, 10.333, 11.174]]}, "run_times": ["melt and quench of 2 cells with the learned potential PET-MAD, 64 runs (169 atoms): 2,121 to 4,996 s each on 4 vCPUs (AMD EPYC, Intel Xeon).", "r²SCAN relaxation, 128 runs (169 atoms): 104 to 1,045 s each on 16 vCPUs (AMD EPYC, Intel Xeon).", "HSE06 single point, 4 runs (169 atoms): 406 to 755 s each on 16 vCPUs (AMD EPYC)."]}